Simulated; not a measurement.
{"formula": "La3TeI7", "space_group": "P3m1", "property": "orbital make-up of the electronic states", "method": {"name": "r²SCAN+rVV10, with Löwdin's projections of the states", "program": "our DFT code", "known_error": "In our tests on 61 crystals, our DFT code and VASP agreed within 0.05 eV on a centre and 1 point on a share nine times in ten, but another choice of orbitals often changes a share by 10 to 60% of itself, and typically moves a centre by 0.1 eV, or by 0.3 for an early metal's d and 0.7 for a metal's p."}, "notes": ["Our DFT code projects the states on free atoms' orbitals, made orthogonal by Löwdin's method, and our own script averages over energy, so counts and shares are approximate.", "A shell's centre is the mean energy of the middle 80% of its filled states, over all its element's atoms, and its marks are the means around their 10% and 90% points. Its count includes its share of the bonds, so a formally empty shell has one too.", "Energies are from the valence-band top, and states are counted down to −12 eV, or −17 for La 5d, Te 5s, Te 5p and I 5p. A shell may have gaps between its marks, so its centre is a mean and needn't be a level. Weight in a distant band can pull a mark far out, and the centre too.", "The shares of the highest filled and the lowest empty state are means over any states that are degenerate with them. Those within 0.3 eV can differ, since a flatter band nearby can outweigh that state.", "The rest of the states lies in shells that aren't named, such as most elements' outer s, or in no orbital, as between the atoms. Most metals' empty p shells aren't projected on, so their neighbours' counts and shares take in part of that weight.", "The d shell of La is wide enough to take in part of the neighbours' states, so its weight in the filled states can be too high.", "The f shell of La is empty in the free atom, so its count is mixed in from other states, and its weight in the filled states depends much on the projection.", "r²SCAN puts the empty f levels of La too low, so their share of the lowest empty states can be too high.", "These states are calculated without spin–orbit coupling, which would split I 5p and Te 5p.", "The remaining notes are on the crystal's structure and ground state.", "The gap of a halide in r²SCAN+rVV10 is typically 25 to 35% too narrow, by our tests.", "With spin–orbit coupling a gap in r²SCAN+rVV10 is usually too narrow, so it needn't be nearer the real one than the gap without."], "structure": {"cell": {"a": 9.173, "c": 6.939}, "sites": [["La", "3d", 0.162, 0.838, 0], ["Te", "1a", 0, 0, 0.2513], ["I", "1b", "1/3", "2/3", 0.7282], ["I", "3d", 0.4984, 0.5016, 0.2481], ["I", "3d", 0.8338, 0.1662, 0.7375]], "relaxed_in": "r²SCAN+rVV10", "starting_structure": "a calculated one from the Alexandria database"}, "values": {"filled_shells": {"La 5d": {"electrons_per_atom": 1.8, "centre_eV": null, "lower_mark_eV": null, "upper_mark_eV": -0.4}, "La 4f": {"electrons_per_atom": 0.2, "centre_eV": -0.82, "lower_mark_eV": -2.6, "upper_mark_eV": -0.1}, "Te 5s": {"electrons_per_atom": 1.8, "centre_eV": -8.96, "lower_mark_eV": -9.0, "upper_mark_eV": -8.4}, "Te 5p": {"electrons_per_atom": 4.5, "centre_eV": -0.46, "lower_mark_eV": -1.7, "upper_mark_eV": -0.1}, "I 5p": {"electrons_per_atom": 5.3, "centre_eV": -1.49, "lower_mark_eV": -2.5, "upper_mark_eV": -0.5}}, "shares_within_0.3_eV_of_the_valence_band_top_percent": {"Te 5p": 48, "I 5p": 35, "La 5d": 11, "La 4f": 3, "Te 5s": 1, "the rest": 2}, "shares_within_0.3_eV_of_the_conduction_band_bottom_percent": {"La 5d": 66, "La 4f": 22, "I 5p": 5, "Te 5p": 2, "the rest": 5}, "shares_of_the_highest_filled_state_percent": {"I 5p": 45, "Te 5p": 39, "La 5d": 8, "La 4f": 6, "Te 5s": 1, "the rest": 2}, "shares_of_the_lowest_empty_state_percent": {"La 5d": 86, "I 5p": 6, "La 4f": 1, "Te 5p": 1, "the rest": 6}}, "ground_state": {"method": "r²SCAN+rVV10", "program": "our DFT code", "energy_above_hull_meV_per_atom": 96, "magnetic_order": "none"}, "notes_on_the_results": {"notes": ["Part of La 5d lies far down, among the s bands, which pull its lower mark down to −9.3 eV, and can pull its centre too, which comes out at −2.19 eV, so neither is given as a value."]}, "run_times": {"this_property": ["Our DFT code, r²SCAN+rVV10 single point with density of states (11 atoms, 4×4×4 k-mesh, 392-point k-mesh for the density of states): 68 s on 16 vCPUs (Intel Xeon)."]}}